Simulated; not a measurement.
{"formula": "KLiNd2Mo4O16", "space_group": "C2/c", "property": "Bader charges", "method": {"name": "r²SCAN, with Bader's analysis of the density", "program": "our DFT code", "known_error": "In our tests on ten compounds of lanthanides with 4f in the core, our DFT code's charge on the lanthanide was 0.03 to 0.08 e higher than VASP's, and no other element's differed by more."}, "notes": ["Sites are numbered by element in the order of the structure's list, and are given only where an element's atoms differ by 0.05 e or more.", "A Bader charge is not an oxidation state: in a salt it's usually smaller, and in an alloy it also counts how the atoms share the space.", "Our own script averages the atoms' charges, and gives any maximum of the density on a bond between two like atoms of a non-metal or metalloid to those atoms.", "The remaining notes are on the crystal's structure and ground state.", "Nd is calculated as trivalent, with its 4f electrons held in the core, so their moment and levels are left out. Its PAW file is pslibrary's, regenerated with an added f projector that was set by agreement with VASP.", "The gap in r²SCAN is usually too narrow, but the 4f levels that are left out, above all Pr's and Tb's, can really lie inside a wide gap, and make the real one narrower still."], "values": {"mean_charges_e": {"K": 0.9, "Li": 0.92, "Nd": 2.32, "Mo": 2.75, "O": -1.09}, "charges_of_unlike_sites_e": {"O1": -0.99, "O2": -1.0, "O3": -1.18, "O4": -1.21, "O5": -1.05, "O6": -1.04, "O7": -1.1, "O8": -1.16}, "mean_basin_volumes_Å3": {"K": 19.8, "Li": 3.3, "Nd": 15.9, "Mo": 9.8, "O": 14.8}}, "structure": {"cell": {"a": 5.319, "b": 12.883, "c": 19.481, "beta": 92.83}, "sites": [["K", "4e", 0, 0.0334, 0.25], ["Li", "4e", 0, 0.3129, 0.25], ["Nd", "8f", 0.0007, 0.1466, 0.4659], ["Mo", "8f", 0.0087, 0.2545, 0.6514], ["Mo", "8f", 0.0136, 0.4382, 0.0939], ["O", "8f", 0.1104, 0.4072, 0.3283], ["O", "8f", 0.1303, 0.1383, 0.8257], ["O", "8f", 0.1509, 0.3334, 0.0446], ["O", "8f", 0.1661, 0.2389, 0.57], ["O", "8f", 0.223, 0.4566, 0.6039], ["O", "8f", 0.2311, 0.2921, 0.7153], ["O", "8f", 0.2386, 0.3465, 0.8638], ["O", "8f", 0.246, 0.0193, 0.5396]], "relaxed_in": "r²SCAN", "starting_structure": "a calculated one from the Materials Project"}, "ground_state": {"method": "r²SCAN", "program": "our DFT code", "energy_above_hull_meV_per_atom": 0, "magnetic_order_without_4f_moments": "none"}, "run_times": {"this_property": ["Our DFT code, r²SCAN single point with Bader charges (48 atoms, 75 k-points): 39 s on 16 vCPUs (AMD EPYC)."]}}